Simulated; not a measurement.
{"formula": "InP3O9", "space_group": "Cc", "property": "Seebeck coefficient against doping and temperature", "of": {"carriers": "holes"}, "method": {"name": "Boltzmann equation at a constant relaxation time, on r²SCAN's bands with spin–orbit coupling", "program": "The DFT code and BoltzTraP2 26.3.1"}, "notes": ["BoltzTraP2 interpolated the bands from 84 k-points that symmetry leaves distinct, and misses further points near the edges by about 2 meV.", "Each mass is that of one parabolic band with as many holes and the same conductivity or Seebeck coefficient.", "The values without an axis are for grains of all orientations side by side. In so low a symmetry the axes are the conductivity's principal ones, which are found anew at each doping and temperature.", "While one sign of carrier conducts, the coefficient depends on how the relaxation time changes with energy, and not on its length. The second set of values has scattering in proportion to the density of states, which in doped crystals missed measurements by more, nearly always falling short, and sometimes had the wrong sign.", "Doping only moves the Fermi level in the static crystal's bands, which is crude at 10²¹ per cm³. Phonon drag and polarons are left out, and whether the crystal can be so doped or so heated isn't calculated.", "The remaining notes are on the crystal's structure and ground state.", "The gap in r²SCAN is typically 20 to 30% too narrow, by our tests."], "caution": "Some of these results are doubtful; see the notes after them.", "structure": {"cell": {"a": 13.616, "b": 6.611, "c": 9.703, "beta": 127.56}, "sites": [["In", "4a", 0, 0.2352, 0], ["P", "4a", 0.1447, 0.1045, 0.8289], ["P", "4a", 0.2438, 0.4291, 0.7293], ["P", "4a", 0.355, 0.0835, 0.671], ["O", "4a", 0.0367, 0.1198, 0.831], ["O", "4a", 0.1359, 0.0478, 0.2086], ["O", "4a", 0.1605, 0.4167, 0.0973], ["O", "4a", 0.1685, 0.3211, 0.785], ["O", "4a", 0.2599, 0.2599, 0.6267], ["O", "4a", 0.27, 0.073, 0.0189], ["O", "4a", 0.3661, 0.4944, 0.8902], ["O", "4a", 0.397, 0.0142, 0.3372], ["O", "4a", 0.4523, 0.1621, 0.6598]], "relaxed_in": "r²SCAN", "starting_structure": "a calculated one from the Materials Project"}, "values": {"net_doping_per_cm3": [1e+18, 1e+19, 1e+20, 1e+21], "seebeck_coefficient_microvolt_per_K": {"300 K": [729, 530, 333, 144], "600 K": [800, 602, 404, 207], "900 K": [837, 639, 441, 243]}, "seebeck_coefficient_with_scattering_by_density_of_states_microvolt_per_K": {"300 K": [658, 460, 263, 82], "600 K": [758, 560, 362, 171], "900 K": [808, 610, 412, 217]}, "seebeck_coefficient_by_axis_microvolt_per_K": {"best conducting": {"300 K": [722, 524, 327, 137], "600 K": [790, 591, 393, 195], "900 K": [823, 625, 426, 228]}, "second": {"300 K": [724, 526, 329, 171], "600 K": [828, 630, 432, 235], "900 K": [863, 664, 466, 268]}, "third": {"300 K": [759, 560, 363, 143], "600 K": [804, 605, 407, 212], "900 K": [846, 648, 450, 253]}}, "conductivity_over_relaxation_time_1e18_per_ohm_m_s": {"300 K": [0.0028, 0.028, 0.27, 2.1], "600 K": [0.0014, 0.014, 0.14, 1.2], "900 K": [0.001, 0.01, 0.099, 0.92]}, "conductivity_over_relaxation_time_by_axis_1e18_per_ohm_m_s": {"best conducting": {"300 K": [0.0054, 0.054, 0.52, 4.0], "600 K": [0.0026, 0.026, 0.25, 2.2], "900 K": [0.0017, 0.017, 0.17, 1.5]}, "second": {"300 K": [0.0015, 0.015, 0.15, 1.2], "600 K": [0.00092, 0.0092, 0.091, 0.85], "900 K": [0.00074, 0.0073, 0.073, 0.7]}, "third": {"300 K": [0.0015, 0.015, 0.14, 1.1], "600 K": [0.00077, 0.0077, 0.076, 0.68], "900 K": [0.00056, 0.0056, 0.056, 0.52]}}, "fermi_level_below_the_valence_band_top_eV": {"300 K": [-0.17, -0.11, -0.05, 0.02], "600 K": [-0.4, -0.28, -0.16, -0.04], "900 K": [-0.64, -0.46, -0.28, -0.1]}, "conductivity_mass_in_electron_masses": {"300 K": [10, 10, 10, 13], "600 K": [20, 20, 20, 23], "900 K": [28, 28, 28, 31]}, "seebeck_mass_in_electron_masses": {"300 K": [6.2, 6.2, 6.2, 5.8], "600 K": [5.4, 5.4, 5.4, 5.1], "900 K": [4.8, 4.8, 4.8, 4.6]}, "highest_power_factor_over_relaxation_time_1e10_W_per_m_K2_s": {"300 K": 4.8, "600 K": 5.4, "900 K": 5.4}, "doping_at_that_power_factor_per_cm3": {"300 K": 6e+20, "600 K": 1e+21, "900 K": 1e+21}, "seebeck_coefficient_at_that_power_factor_microvolt_per_K": {"300 K": 190, "600 K": 207, "900 K": 243}, "gap_of_these_bands_eV": 5.42}, "ground_state": {"method": "r²SCAN", "program": "dft", "energy_above_hull_meV_per_atom": 0, "magnetic_order": "none"}, "notes_on_the_results": {"notes": ["The holes are so heavy that they may hop rather than move in bands, which the calculation assumes.", "The bands have a gap of 5.42 eV, against a gap of 5.42 eV without spin–orbit coupling.", "Within 0.3 eV of their top, the valence bands have maxima at Γ (one valley), at a point near k = (0.36, 0, −0.18) (2 valleys, with one spin, 0.08 eV lower), at a point near k = (0.01, 0.35, 0) (2 valleys, 0.19 eV lower) and at a point near k = (0.17, 0, −0.22) (2 valleys, 0.27 eV lower). Here k is in the reciprocal axes of the conventional cell. Valleys with a barrier of under 15 meV between them count as one. Where the coupling parts the spins, a valley that is named for a point may lie beside it.", "The highest power factor is sought among the dopings of 10¹⁷ to 10²¹ per cm³ that give the coefficient the carriers' own sign, and leave the Fermi level within 0.5 eV of the gap. At 600 and 900 K it is still rising at one of those limits."], "on_the_method": {"known_error": "In our only tests with gaps over 1 eV in r²SCAN, on three oxides and TiCoSb, whose gaps reach 2.2 eV, it fell short of all 14 measured coefficients, typically by a third."}}, "run_times": {"this_property": ["r²SCAN+SOC single point with band energies, 3 runs (26 atoms, 36 k-points): from 34 s (bands at 5 k-points) to 96 s (bands at 70 k-points) on 16 vCPUs (AMD EPYC), summing to 3.1 min.", "BoltzTraP2, band interpolation and Boltzmann transport (26 atoms, 32 bands, 84 irreducible k-points): 12 s on 4 vCPUs (AMD EPYC).", "BoltzTraP2, band interpolation and search for valleys (26 atoms, 32 bands, 84 irreducible k-points): 5 s on 4 vCPUs (AMD EPYC).", "Together these used 51 vCPU-minutes."]}}